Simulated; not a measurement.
{"series": "Core levels after adsorption of BuOH on metals with adsorbed O", "what_changes": "the metal, with its usual cover of O", "about": "These values are gathered from the members' own records, and the series may have further members that aren't given here. A pair of members is compared in the methods that have both. The methods disagree on it if two put it in opposite orders, each by more than any stated margin, and it's otherwise too close to tell if one is within that margin. Signs are counted likewise. A percentage is null where the mean size is within the margin. Agreement between methods doesn't show that they're right.", "quantities": [{"quantity": "O 1s binding energy from the Fermi level, in eV", "methods_and_checks": ["Plane-wave PAW DFT in VASP 6.6.1, as the difference of total energies with and without a core hole, corrected on a surface for the hole's periodic images. Each functional takes the same structure, which r²SCAN+rVV10 in our DFT code relaxed, mostly from a learned potential's proposal. Each element's binding energies are tied to one measured line, so the functionals' agreement on their size shows little, and it's their changes between members that test them. The runs have a frozen core, and on our test molecules r²SCAN's 2p shifts of Al, Si, P and S were on average 6 to 7% larger than all-electron PySCF's, by up to 0.6 eV, and some metals' were off by as large a share or more. A small shift whose initial- and final-state parts nearly cancel can be off by a larger one. A member with unlike atoms of an element gives the sort that its note names. Unless the quantity names an element, that atom can be of another element from one member to the next, as the one that binds comes first. Outside metals each face has its own zero, its vacuum level, so a change of binding energy between faces includes that of their potentials, and spectra wouldn't show it as it stands. Members can differ in their site and coverage, and their own records have the known errors."], "members": [{"member": "Mo(110), with half a layer of O in threefold hollows (2×1)", "note": "1s of O in BuOH, bonded to H and C, and to 2 Mo of the surface; its sort is unchecked against measurements", "r²SCAN": 533.64, "RPBE": 533.59, "PBEsol": 533.63}, {"member": "Ru(0001), with a quarter layer of O in hcp hollows (2×2)", "note": "1s of O in BuOH, bonded to H and C, and to Ru of the surface; its sort is unchecked against measurements", "r²SCAN": 532.87, "RPBE": 532.86, "PBEsol": 532.87}], "agreement": {"margin": 0.1, "all methods": {"on_each_member's_sign": {"agree": 2, "disagree": 0}, "on_each_pair's_order": {"agree": 1, "disagree": 0}}, "RPBE against r²SCAN": {"on_each_member's_sign": {"agree": 2, "disagree": 0}, "on_each_pair's_order": {"agree": 1, "disagree": 0}, "mean_difference": -0.03, "mean_absolute_difference_as_percent_of_the_mean_size": 0.0, "mean_absolute_difference_in_changes_between_members_as_percent_of_their_mean_size": 5.2}, "PBEsol against r²SCAN": {"on_each_member's_sign": {"agree": 2, "disagree": 0}, "on_each_pair's_order": {"agree": 1, "disagree": 0}, "mean_difference": -0.005, "mean_absolute_difference_as_percent_of_the_mean_size": 0.0, "mean_absolute_difference_in_changes_between_members_as_percent_of_their_mean_size": 1.3}}}, {"quantity": "shift from free BuOH's O bonded to H and C, in eV", "methods_and_checks": ["Plane-wave PAW DFT in VASP 6.6.1, as the difference of total energies with and without a core hole, corrected on a surface for the hole's periodic images. Each functional takes the same structure, which r²SCAN+rVV10 in our DFT code relaxed, mostly from a learned potential's proposal. Each element's binding energies are tied to one measured line, so the functionals' agreement on their size shows little, and it's their changes between members that test them. The runs have a frozen core, and on our test molecules r²SCAN's 2p shifts of Al, Si, P and S were on average 6 to 7% larger than all-electron PySCF's, by up to 0.6 eV, and some metals' were off by as large a share or more. A small shift whose initial- and final-state parts nearly cancel can be off by a larger one. A member with unlike atoms of an element gives the sort that its note names. Unless the quantity names an element, that atom can be of another element from one member to the next, as the one that binds comes first. Outside metals each face has its own zero, its vacuum level, so a change of binding energy between faces includes that of their potentials, and spectra wouldn't show it as it stands. Members can differ in their site and coverage, and their own records have the known errors."], "members": [{"member": "Mo(110), with half a layer of O in threefold hollows (2×1)", "note": "1s of O in BuOH, bonded to H and C, and to 2 Mo of the surface; counted from free BuOH's O bonded to H and C; its sort is unchecked against measurements", "r²SCAN": 0.09, "RPBE": -0.11, "PBEsol": 0.08}, {"member": "Ru(0001), with a quarter layer of O in hcp hollows (2×2)", "note": "1s of O in BuOH, bonded to H and C, and to Ru of the surface; counted from free BuOH's O bonded to H and C; its sort is unchecked against measurements", "r²SCAN": -0.56, "RPBE": -0.71, "PBEsol": -0.53}], "agreement": {"margin": 0.1, "all methods": {"on_each_member's_sign": {"agree": 1, "disagree": 0, "too_close_to_tell": 1}, "on_each_pair's_order": {"agree": 1, "disagree": 0}}, "RPBE against r²SCAN": {"on_each_member's_sign": {"agree": 1, "disagree": 0, "too_close_to_tell": 1}, "on_each_pair's_order": {"agree": 1, "disagree": 0}, "mean_difference": -0.175, "mean_absolute_difference_as_percent_of_the_mean_size": 53.8, "mean_absolute_difference_in_changes_between_members_as_percent_of_their_mean_size": 7.7}, "PBEsol against r²SCAN": {"on_each_member's_sign": {"agree": 1, "disagree": 0, "too_close_to_tell": 1}, "on_each_pair's_order": {"agree": 1, "disagree": 0}, "mean_difference": 0.01, "mean_absolute_difference_as_percent_of_the_mean_size": 6.2, "mean_absolute_difference_in_changes_between_members_as_percent_of_their_mean_size": 6.2}}}, {"quantity": "C 1s binding energy from the Fermi level, in eV", "methods_and_checks": ["Plane-wave PAW DFT in VASP 6.6.1, as the difference of total energies with and without a core hole, corrected on a surface for the hole's periodic images. Each functional takes the same structure, which r²SCAN+rVV10 in our DFT code relaxed, mostly from a learned potential's proposal. Each element's binding energies are tied to one measured line, so the functionals' agreement on their size shows little, and it's their changes between members that test them. The runs have a frozen core, and on our test molecules r²SCAN's 2p shifts of Al, Si, P and S were on average 6 to 7% larger than all-electron PySCF's, by up to 0.6 eV, and some metals' were off by as large a share or more. A small shift whose initial- and final-state parts nearly cancel can be off by a larger one. A member with unlike atoms of an element gives the sort that its note names. Unless the quantity names an element, that atom can be of another element from one member to the next, as the one that binds comes first. Outside metals each face has its own zero, its vacuum level, so a change of binding energy between faces includes that of their potentials, and spectra wouldn't show it as it stands. Members can differ in their site and coverage, and their own records have the known errors."], "members": [{"member": "Mo(110), with half a layer of O in threefold hollows (2×1)", "note": "1s of C in BuOH, bonded to 2 H, O and C; its sort is unchecked against measurements", "r²SCAN": 286.61, "RPBE": 286.53, "PBEsol": 286.48}, {"member": "Ru(0001), with a quarter layer of O in hcp hollows (2×2)", "note": "1s of C in BuOH, bonded to 2 H, O and C; its sort is unchecked against measurements", "r²SCAN": 286.19, "RPBE": 286.16, "PBEsol": 286.08}], "agreement": {"margin": 0.1, "all methods": {"on_each_member's_sign": {"agree": 2, "disagree": 0}, "on_each_pair's_order": {"agree": 1, "disagree": 0}}, "RPBE against r²SCAN": {"on_each_member's_sign": {"agree": 2, "disagree": 0}, "on_each_pair's_order": {"agree": 1, "disagree": 0}, "mean_difference": -0.055, "mean_absolute_difference_as_percent_of_the_mean_size": 0.0, "mean_absolute_difference_in_changes_between_members_as_percent_of_their_mean_size": 11.9}, "PBEsol against r²SCAN": {"on_each_member's_sign": {"agree": 2, "disagree": 0}, "on_each_pair's_order": {"agree": 1, "disagree": 0}, "mean_difference": -0.12, "mean_absolute_difference_as_percent_of_the_mean_size": 0.0, "mean_absolute_difference_in_changes_between_members_as_percent_of_their_mean_size": 4.8}}}, {"quantity": "shift from free BuOH's C bonded to 2 H, O and C, in eV", "methods_and_checks": ["Plane-wave PAW DFT in VASP 6.6.1, as the difference of total energies with and without a core hole, corrected on a surface for the hole's periodic images. Each functional takes the same structure, which r²SCAN+rVV10 in our DFT code relaxed, mostly from a learned potential's proposal. Each element's binding energies are tied to one measured line, so the functionals' agreement on their size shows little, and it's their changes between members that test them. The runs have a frozen core, and on our test molecules r²SCAN's 2p shifts of Al, Si, P and S were on average 6 to 7% larger than all-electron PySCF's, by up to 0.6 eV, and some metals' were off by as large a share or more. A small shift whose initial- and final-state parts nearly cancel can be off by a larger one. A member with unlike atoms of an element gives the sort that its note names. Unless the quantity names an element, that atom can be of another element from one member to the next, as the one that binds comes first. Outside metals each face has its own zero, its vacuum level, so a change of binding energy between faces includes that of their potentials, and spectra wouldn't show it as it stands. Members can differ in their site and coverage, and their own records have the known errors."], "members": [{"member": "Mo(110), with half a layer of O in threefold hollows (2×1)", "note": "1s of C in BuOH, bonded to 2 H, O and C; counted from free BuOH's C bonded to 2 H, O and C; its sort is unchecked against measurements", "r²SCAN": -0.39, "RPBE": -0.56, "PBEsol": -0.46}, {"member": "Ru(0001), with a quarter layer of O in hcp hollows (2×2)", "note": "1s of C in BuOH, bonded to 2 H, O and C; counted from free BuOH's C bonded to 2 H, O and C; its sort is unchecked against measurements", "r²SCAN": -0.69, "RPBE": -0.81, "PBEsol": -0.71}], "agreement": {"margin": 0.1, "all methods": {"on_each_member's_sign": {"agree": 2, "disagree": 0}, "on_each_pair's_order": {"agree": 1, "disagree": 0}}, "RPBE against r²SCAN": {"on_each_member's_sign": {"agree": 2, "disagree": 0}, "on_each_pair's_order": {"agree": 1, "disagree": 0}, "mean_difference": -0.145, "mean_absolute_difference_as_percent_of_the_mean_size": 26.9, "mean_absolute_difference_in_changes_between_members_as_percent_of_their_mean_size": 16.7}, "PBEsol against r²SCAN": {"on_each_member's_sign": {"agree": 2, "disagree": 0}, "on_each_pair's_order": {"agree": 1, "disagree": 0}, "mean_difference": -0.045, "mean_absolute_difference_as_percent_of_the_mean_size": 8.3, "mean_absolute_difference_in_changes_between_members_as_percent_of_their_mean_size": 16.7}}}, {"quantity": "shift from free BuOH's C bonded to 2 H and 2 C, in eV", "methods_and_checks": ["Plane-wave PAW DFT in VASP 6.6.1, as the difference of total energies with and without a core hole, corrected on a surface for the hole's periodic images. Each functional takes the same structure, which r²SCAN+rVV10 in our DFT code relaxed, mostly from a learned potential's proposal. Each element's binding energies are tied to one measured line, so the functionals' agreement on their size shows little, and it's their changes between members that test them. The runs have a frozen core, and on our test molecules r²SCAN's 2p shifts of Al, Si, P and S were on average 6 to 7% larger than all-electron PySCF's, by up to 0.6 eV, and some metals' were off by as large a share or more. A small shift whose initial- and final-state parts nearly cancel can be off by a larger one. A member with unlike atoms of an element gives the sort that its note names. Unless the quantity names an element, that atom can be of another element from one member to the next, as the one that binds comes first. Outside metals each face has its own zero, its vacuum level, so a change of binding energy between faces includes that of their potentials, and spectra wouldn't show it as it stands. Members can differ in their site and coverage, and their own records have the known errors."], "members": [{"member": "Mo(110), with half a layer of O in threefold hollows (2×1)", "note": "1s of C in BuOH, bonded to 2 H and 2 C; counted from free BuOH's C bonded to 2 H and 2 C (the mean of 2 such atoms, at 290.44 eV in r²SCAN, which lie from 290.39 to 290.48); its own record has a doubt; its sort is unchecked against measurements. With a hole in every cell the work function is under 2 eV, so the species probably draws too many electrons.", "r²SCAN": -0.23, "RPBE": -0.22, "PBEsol": -0.23}, {"member": "Ru(0001), with a quarter layer of O in hcp hollows (2×2)", "note": "1s of C in BuOH, bonded to 2 H and 2 C; counted from free BuOH's C bonded to 2 H and 2 C (the mean of 2 such atoms, at 290.44 eV in r²SCAN, which lie from 290.39 to 290.48); its own record has a doubt; its sort is unchecked against measurements. With a hole in every cell the work function is under 2 eV, so the species probably draws too many electrons.", "r²SCAN": -0.62, "RPBE": -0.67, "PBEsol": -0.64}], "agreement": {"margin": 0.1, "all methods": {"on_each_member's_sign": {"agree": 2, "disagree": 0}, "on_each_pair's_order": {"agree": 1, "disagree": 0}}, "RPBE against r²SCAN": {"on_each_member's_sign": {"agree": 2, "disagree": 0}, "on_each_pair's_order": {"agree": 1, "disagree": 0}, "mean_difference": -0.02, "mean_absolute_difference_as_percent_of_the_mean_size": 7.1, "mean_absolute_difference_in_changes_between_members_as_percent_of_their_mean_size": 15.4}, "PBEsol against r²SCAN": {"on_each_member's_sign": {"agree": 2, "disagree": 0}, "on_each_pair's_order": {"agree": 1, "disagree": 0}, "mean_difference": -0.01, "mean_absolute_difference_as_percent_of_the_mean_size": 2.4, "mean_absolute_difference_in_changes_between_members_as_percent_of_their_mean_size": 5.1}}}, {"quantity": "shift from free BuOH's C bonded to 3 H and C, in eV", "methods_and_checks": ["Plane-wave PAW DFT in VASP 6.6.1, as the difference of total energies with and without a core hole, corrected on a surface for the hole's periodic images. Each functional takes the same structure, which r²SCAN+rVV10 in our DFT code relaxed, mostly from a learned potential's proposal. Each element's binding energies are tied to one measured line, so the functionals' agreement on their size shows little, and it's their changes between members that test them. The runs have a frozen core, and on our test molecules r²SCAN's 2p shifts of Al, Si, P and S were on average 6 to 7% larger than all-electron PySCF's, by up to 0.6 eV, and some metals' were off by as large a share or more. A small shift whose initial- and final-state parts nearly cancel can be off by a larger one. A member with unlike atoms of an element gives the sort that its note names. Unless the quantity names an element, that atom can be of another element from one member to the next, as the one that binds comes first. Outside metals each face has its own zero, its vacuum level, so a change of binding energy between faces includes that of their potentials, and spectra wouldn't show it as it stands. Members can differ in their site and coverage, and their own records have the known errors."], "members": [{"member": "Mo(110), with half a layer of O in threefold hollows (2×1)", "note": "1s of C in BuOH, bonded to 3 H and C; counted from free BuOH's C bonded to 3 H and C; its own record has a doubt; its sort is unchecked against measurements. With a hole in every cell the work function is under 2 eV, so the species probably draws too many electrons.", "r²SCAN": -0.3, "RPBE": -0.28, "PBEsol": -0.25}, {"member": "Ru(0001), with a quarter layer of O in hcp hollows (2×2)", "note": "1s of C in BuOH, bonded to 3 H and C; counted from free BuOH's C bonded to 3 H and C; its own record has a doubt; its sort is unchecked against measurements. With a hole in every cell the work function is under 2 eV, so the species probably draws too many electrons.", "r²SCAN": -0.74, "RPBE": -0.81, "PBEsol": -0.78}], "agreement": {"margin": 0.1, "all methods": {"on_each_member's_sign": {"agree": 2, "disagree": 0}, "on_each_pair's_order": {"agree": 1, "disagree": 0}}, "RPBE against r²SCAN": {"on_each_member's_sign": {"agree": 2, "disagree": 0}, "on_each_pair's_order": {"agree": 1, "disagree": 0}, "mean_difference": -0.025, "mean_absolute_difference_as_percent_of_the_mean_size": 8.7, "mean_absolute_difference_in_changes_between_members_as_percent_of_their_mean_size": 20.5}, "PBEsol against r²SCAN": {"on_each_member's_sign": {"agree": 2, "disagree": 0}, "on_each_pair's_order": {"agree": 1, "disagree": 0}, "mean_difference": 0.005, "mean_absolute_difference_as_percent_of_the_mean_size": 8.7, "mean_absolute_difference_in_changes_between_members_as_percent_of_their_mean_size": 20.5}}}, {"quantity": "shift from the substrate's own line, of a surface atom that the species has changed, in eV", "methods_and_checks": ["Plane-wave PAW DFT in VASP 6.6.1, as the difference of total energies with and without a core hole, corrected on a surface for the hole's periodic images. Each functional takes the same structure, which r²SCAN+rVV10 in our DFT code relaxed, mostly from a learned potential's proposal. Each element's binding energies are tied to one measured line, so the functionals' agreement on their size shows little, and it's their changes between members that test them. The runs have a frozen core, and on our test molecules r²SCAN's 2p shifts of Al, Si, P and S were on average 6 to 7% larger than all-electron PySCF's, by up to 0.6 eV, and some metals' were off by as large a share or more. A small shift whose initial- and final-state parts nearly cancel can be off by a larger one. A member with unlike atoms of an element gives the sort that its note names. Unless the quantity names an element, that atom can be of another element from one member to the next, as the one that binds comes first. Outside metals each face has its own zero, its vacuum level, so a change of binding energy between faces includes that of their potentials, and spectra wouldn't show it as it stands. Members can differ in their site and coverage, and their own records have the known errors."], "members": [{"member": "Mo(110), with half a layer of O in threefold hollows (2×1)", "note": "3d5/2 of surface Mo bonded to O and 10 Mo, and to O of the species; its sort is unchecked against measurements", "r²SCAN": 0.3, "RPBE": 0.25, "PBEsol": 0.25}, {"member": "Ru(0001), with a quarter layer of O in hcp hollows (2×2)", "note": "3d5/2 of surface Ru bonded to 9 Ru, and to O of the species; its sort is unchecked against measurements", "r²SCAN": -0.31, "RPBE": -0.29, "PBEsol": -0.25}], "agreement": {"margin": 0.1, "all methods": {"on_each_member's_sign": {"agree": 2, "disagree": 0}, "on_each_pair's_order": {"agree": 1, "disagree": 0}}, "RPBE against r²SCAN": {"on_each_member's_sign": {"agree": 2, "disagree": 0}, "on_each_pair's_order": {"agree": 1, "disagree": 0}, "mean_difference": -0.015, "mean_absolute_difference_as_percent_of_the_mean_size": 11.5, "mean_absolute_difference_in_changes_between_members_as_percent_of_their_mean_size": 11.5}, "PBEsol against r²SCAN": {"on_each_member's_sign": {"agree": 2, "disagree": 0}, "on_each_pair's_order": {"agree": 1, "disagree": 0}, "mean_difference": 0.005, "mean_absolute_difference_as_percent_of_the_mean_size": 18.0, "mean_absolute_difference_in_changes_between_members_as_percent_of_their_mean_size": 18.0}}}]}